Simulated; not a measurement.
{"formula": "TiAuGa", "space_group": "P6_3/mmc", "property": "optical response and colour of a metal", "method": {"name": "r²SCAN", "program": "dft", "known_error": "In our tests on 21 metals, its reflectance near 633 nm missed the measured one by 4 percentage points in the median, but by 19 to 28 in copper, TiN and AuAl₂, and in an earlier test by 38 in VN."}, "notes": ["The spectrum is that of independent particles, without local fields or spin–orbit coupling. The free electrons' damping isn't calculated, but taken as 0.1 eV. The transitions between bands are smeared by 0.1 eV, and their lifetimes, which would smooth peaks and dips, are left out.", "A reflectance is a flat surface's at normal incidence, and the colour is that of its mirror reflection in daylight. They and ε are means over polarisations. The film is free-standing and has that mean ε, and the sunlight is AM1.5G. The sphere is far smaller than the wavelength, and a value for a range is a mean over photon energy.", "The lowest plasmon is taken as the first energy at which ε₁ rises through zero with an ε₂ under 2, or under 5 if that zero is sharp. The strongest peak of energy loss can lie far higher. Over 8 eV ε₁ often grazes zero, so the plasmon can be many eV wide, and another zero could have counted. Its energy hasn't been tested against measurement.", "The remaining notes are on the crystal's structure and ground state.", "r²SCAN can give a metal moments that are too large, or that the real one lacks, and can choose the wrong order."], "caution": "Some of these results are doubtful; see the notes after them.", "structure": {"cell": {"a": 4.385, "c": 5.915}, "sites": [["Ti", "2a", 0, 0, 0], ["Au", "2c", "1/3", "2/3", 0.25], ["Ga", "2d", "1/3", "2/3", 0.75]], "relaxed_in": "r²SCAN", "starting_structure": "a calculated one, made by putting other elements into a structure from the Materials Project or the Crystallography Open Database and relaxing it with the learned potential PET-OMat"}, "values": {"unscreened_plasma_energy_of_free_electrons_eV": 3.03, "polarisation_of_plasmon_and_onset": "along c", "lowest_plasmon_eV": 13.59, "interband_onset_eV": null, "reflectance_percent": {"450 nm": 49, "550 nm": 51, "633 nm": 52, "650 nm": 52}, "permittivity_at_633_nm": {"ε1": 6.7, "ε2": 22}, "interband_ε2": {"0.5 eV": 42, "0.75 eV": 31, "1 eV": 27, "1.25 eV": 25, "1.5 eV": 23, "2 eV": 22, "3 eV": 15, "5 eV": 10}, "colour_CIELAB": {"L*": 77, "a*": 0, "b*": 3, "C*": 3}, "sunlight_absorbed_by_an_opaque_piece_percent": 47, "daylight_through_a_10_nm_film_percent": 22, "width_of_hyperbolic_range_eV": null, "absorption_of_a_small_sphere_in_water_um2_per_um3": {"400 to 700 nm": 13, "700 to 1350 nm": 4.8}, "mean_interband_ε2_from_800_to_2500_nm": 29}, "ground_state": {"method": "r²SCAN", "program": "dft", "energy_above_hull_meV_per_atom": 9, "magnetic_order": "antiferromagnetic"}, "notes_on_the_results": {"notes": ["The free electrons' plasma energy is 3.03 eV (2.5 across c and 3.9 along c). The plasmon is given for light polarised along c, where the crystal conducts best. That polarisation's ε₁ first rises through zero at 1.10 eV, but with an ε₂ of 25 that is too damped to count as a plasmon. The lowest zero that is sharp, or has little loss, is the plasmon at 13.59 eV.", "For light polarised along c, the ε₂ of the transitions between bands is already over 1 at 0.3 eV, the lowest energy that is looked at, so no onset is given. A clear window, in which it stays under 1 just above the plasmon, is looked for only where the plasmon lies under 5 eV.", "At 633 nm, by axis, ε is 10 + 22i across c and −0.17 + 22i along c. Depending on the polarisation, it reflects 50% across c and 55% along c, a contrast of 5 points.", "The absorption of a small sphere of it in water has no strong, clear peak between 0.5 and 5 eV, but rises to 51 μm² per μm³ by 5 eV. The sphere's plasmon needs ε₁ near −3.5 and a small ε₂.", "From 1.92 eV to 2.89 eV, ε₁ is negative for one polarisation and positive for another, and that is the widest of several such stretches. But to count as hyperbolic it has to be larger in size than ε₂ in both, and no such range is 0.05 eV wide. Within that stretch it comes nearest at 2.68 eV, where ε is 5.4 + 18i across c and −2.2 + 14i along c.", "r²SCAN puts the filled d bands of Au too high, so any transitions from them begin too low, in a true metal by some tenths of an eV. These are the figures of the magnetic order that is given, and can change much with that order. The plasma energy and colour can be far off if the moments are false. Its magnetic order, with its orbitals, has less symmetry than the structure, and so adds to any difference between polarisations. Domains, or warmth, would average that part out.", "The order of its spins splits polarisations that the structure makes alike, so its contrast between polarisations and any hyperbolic range may owe something to that order, and aren't given as values.", "The remaining notes are on the crystal's structure and ground state.", "The crystal lies 9 meV per atom above another structure of this formula, one from our own calculations in space group P6_3mc.", "A non-collinear magnetic order, of which none was calculated, is likely to be lower.", "In its magnetic order, a distortion strains the crystal by up to 0.3%, which is averaged out in the structure that is given."]}, "run_times": {"this_property": ["r²SCAN single point with independent-particle optics (12 atoms, 648 k-points, 169 bands, k·p interpolation between the k-points, spin-polarised): 2.2 min on 16 vCPUs (AMD EPYC)."]}}